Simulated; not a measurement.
{"formula": "Cu2CdSiTeS3", "space_group": "Cm", "property": "refractive index and optical absorption", "method": {"name": "r²SCAN by independent particles, moved to HSE06's gap, without excitons, local fields, phonons or spin–orbit coupling", "program": "dft", "known_error": "In our tests on 54 crystals with direct gaps over 1.2 eV, it missed the refractive index measured below the gap by 3% on average, while Abbe numbers were about a quarter too high, and absorption near the edge was often only half the measured."}, "notes": ["If p, d or f levels of Te form a band edge, spin–orbit coupling mixes them, which can brighten a weak or forbidden transition, though not one that parity forbids, and can shrink the spread between polarisations.", "The onsets share the error of HSE06's gap. In our tests on 80 compounds of Cu or Ag, HSE06 missed the measured gap by 0.35 eV on average, and was usually too narrow.", "The remaining notes are on the crystal's structure and ground state.", "r²SCAN puts Cu's and Ag's filled d levels too high, so such a compound's gap is typically 0.6 to 1.1 eV too narrow, and can close."], "caution": "Some of these results are doubtful; see the notes after them.", "structure": {"cell": {"a": 7.997, "b": 7.938, "c": 6.551, "beta": 125.76}, "sites": [["Cu", "4b", 0, 0.2243, 0], ["Cd", "2a", 0.4897, 0, 0.4568], ["Si", "2a", 0.9613, 0, 0.4619], ["Te", "2a", 0.3454, 0, 0.7517], ["S", "2a", 0.8821, 0, 0.7249], ["S", "4b", 0.3495, 0.2834, 0.2149]], "relaxed_in": "r²SCAN", "starting_structure": "a calculated one from the Open Quantum Materials Database"}, "values": {"refractive_index_at_long_wavelengths": 2.67, "electronic_permittivity": 7.11, "refractive_index_at_589_nm": 2.94, "refractive_index_at_589_nm_by_polarisation": {"along b": 2.84, "at 23° from a": 2.98, "at 59° from c": 3.02}, "birefringence_at_long_wavelengths": 0.104, "birefringence_at_589_nm": 0.179, "abbe_number": null, "onset_of_direct_absorption_at_1_per_μm_eV": 1.92, "onset_above_band_gap_eV": 0.21, "onset_of_direct_absorption_at_10_per_μm_eV": 3.13, "direct_absorption_at_589_nm_per_μm": 2.3, "efficiency_of_an_ideal_solar_cell_0.5_μm_thick_by_direct_absorption_percent": 21.2}, "ground_state": {"method": "r²SCAN", "program": "dft", "energy_above_hull_meV_per_atom": 58, "magnetic_order": "none"}, "notes_on_the_results": {"notes": ["Every transition is moved up by 0.72 eV, which makes the least direct gap 1.80 eV, as in HSE06. The band gap in HSE06 is 1.71 eV, and without phonons nothing is absorbed between the two.", "The transition across r²SCAN's least direct gap, at Γ, is weak: its Kane energy 2|p|²/m is 0.59 eV, as a mean over polarisations. The first transition at that point whose mean Kane energy is 1 eV or more lies 0.05 eV higher.", "Some polarisation reaches 1 per μm at 1.87 eV, and at 2.01 eV all of them do, a spread of 0.14 eV. The first polarisation lies nearly perpendicular to the bc plane and the last at 14° from c, 84° apart.", "Up to 9 eV, the mean ε₂, smoothed, has a peak of 9.1 at 4.8 eV.", "Light of 589 nm lies above the direct gap, so the index there is the real part of a complex one, which we haven't tested and which can change fast with the wavelength. The mean index rises by 0.1068 from 656 to 486 nm, for an Abbe number of 18.2, which doesn't count, since the crystal absorbs at or near those wavelengths.", "Sunlight (AM1.5G) offers 22.2 mA/cm² above the band gap of 1.71 eV, of which a film 500 nm thick on a mirror, with no reflection at its front, absorbs 16.4 by direct transitions. With only the radiative loss of a perfect absorber with that gap, a film's efficiency would be 21.2%.", "Spin–orbit coupling, which is left out, narrows the least direct gap by 0.06 eV, and may move the onsets by as much."]}, "run_times": {"this_property": ["HSE06 single point with band energies (8 atoms, 100 k-points, bands at 2 k-points): 28 s on 16 vCPUs (AMD EPYC).", "r²SCAN single point with independent-particle optics, 2 runs (8 atoms, 100 k-points): 16 s (1 k-point for the optics, 12 empty bands) and 3.8 min (33 empty bands) on 4 vCPUs (AMD EPYC).", "Together these used 24 vCPU-minutes."]}}